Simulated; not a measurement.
{"title": "AsH₃(g) → AsH₂* + H*, at the two atoms of one dimer (bare Si and bare Si) on Ge(001)-2×1, with its top layer of Si", "sort": "dissociative adsorption", "process": "epitaxy on Ge from the vapour, or its doping, pretreatment or contamination", "equation": "AsH₃(g) → AsH₂* + H*", "surface": "Ge(001)-2×1, with its top layer of Si: rows of dimers, eight to a cell. It is clean. The site is the two atoms of one dimer (Si and Si), which are bare. In the equation, * marks a group on the surface.", "molecules": ["arsine"], "series": [{"series": "dissociative adsorption, as the top layers change (reaction: AsH₃(g) → AsH₂* + H*; crystal: Ge; face: (001)-2×1; cover of the other sites: none; site: the two atoms of one dimer)", "what_changes": "the top layers", "here": "with its top layer of Si, at the two atoms of one dimer (bare Si and bare Si)"}, {"series": "dissociative adsorption, as the reaction changes (crystal: Ge; face: (001)-2×1; cover of the other sites: none; top layers: with its top layer of Si; at the two atoms of one dimer (bare Si and bare Si))", "what_changes": "the reaction", "here": "AsH₃(g) → AsH₂* + H*"}], "method": {"slab": "The slab has 7 atomic layers, and was built at the bulk's r²SCAN+rVV10 lattice constants. Its lowest two layers are held, as is the underside's ending of H. The top's reconstruction and cover were chosen, and weren't tested against others. For this record DFT relaxed all but the 64 held atoms of the slab's 144 (Ge₉₆Si₁₆H₃₂), in a periodic cell of 16.00 by 16.00 Å at 90° (2.56 nm²) that is 25 Å high.", "dft": "Plane-wave PAW DFT in our DFT code, with a cutoff of 510 eV (around which the plane waves fade out), the single k-point (0.25, 0.25), Gaussian smearing of 0.02 eV and a dipole correction. Each gas is one molecule in a box, at the same cutoff. Structures were converged on r²SCAN+rVV10's own forces, to 0.03 eV/Å unless a doubt says otherwise, by our optimiser, in which a learned potential only chooses the next point. Each energy is then a single point with a search for lower electronic states, magnetic ones included. The values in HSE06-D3(BJ), rev-vdW-DF2 and RPBE are such single points on r²SCAN+rVV10's structures, and not those methods' own minima or saddles. RPBE has no dispersion term, so can put a state that dispersion binds, as it does a large adsorbed molecule, far too high.", "search": "Paths were searched with the potential PET-MAD (PET-MAD-S 1.6, learned from r²SCAN without spin), with D3(BJ) added. From 2 choices of reacting atoms it relaxed 216 poses with the bonds half made, tried to climb from 26 of them to saddles, and drove the bonds from 20 other starts, and found 37 paths, repeats included. Some of those tries were on this slab with its other bare atoms of group IV capped by H, since the potential can let them catch the fragments. A saddle from there was only a first guess on the bare slab. 4 of the lowest paths were then tried in DFT. The record gives one that runs downhill from the gas if there is one, and otherwise the lowest, preferring those without side reactions. Each saddle has a negative curvature in DFT, and was followed down on both sides. A lower path, or another reaction altogether, may exist. Any barrier between the gas and the path's start wasn't searched for in DFT.", "zero_point_terms": "They are harmonic, from the vibrations of 10 atoms at and around the reacting bonds, with all the others held. Each is for r²SCAN+rVV10's own states, and needn't suit a method whose value is between others.", "warnings": "The optimiser's points go through the program's interface for dynamics, which can warn of a trajectory's energy whenever the search jumps to an unrelated structure. A real change of electronic state at a given structure shows against its single point, and is then listed as a doubt."}, "known_errors": ["This sort of step missed our check against measurements. Against 3 measured activation energies of hydrides' and HCl's sticking on Si(001) and Ge(001), with zero-point terms added and the lowest of our mechanisms for each, r²SCAN+rVV10 was off by 0.33 eV on average (98% of their mean size), and too low in each. On the same structures the error was 0.26 eV (77%) in HSE06-D3(BJ), 0.21 eV (62%) in rev-vdW-DF2, 0.19 eV (57%) in RPBE. An apparent activation energy of sticking is only a rough measure of the saddle's energy from the gas.", "In 94 random steps of this kind, a second search with two to four times the tries found a path more than 0.1 eV lower, or one with no barrier, in 6, where barriers averaged 1.0 eV. Six slower ones hadn't ended, and neither search can find a mechanism that wasn't among its routes.", "On our structures, mostly of non-metals, VASP's single points repeated 133 of r²SCAN+rVV10's barriers to 0.008 eV on average (1% of their mean size), and 159 reaction energies to 0.012 eV (1%). A finer k-mesh moved such values by under 0.01 eV on average (under 1%), and by 0.17 eV at most.", "Energies are electronic ones, extrapolated to no smearing, with no zero-point, thermal or entropy terms and no spin–orbit coupling. They hold for this slab and coverage, and the slab's size wasn't varied for this case."], "reacting_bonds": {"site_and_mechanism": "AsH₂ goes to a surface Si atom and H to the other", "bonds_to_form": ["As145–Si12", "H146–Si11"], "bonds_to_break": ["As145–H146"]}, "outcome": "One saddle was found on the path.", "values": [{"quantity": "barrier", "definition": "The energy of the saddle less that of the path's start.", "eV": {"r²SCAN+rVV10": 0.52, "HSE06-D3(BJ)": 0.57, "rev-vdW-DF2": 0.51, "RPBE": 0.5}, "agreement": "The slab's 3 methods with dispersion span 0.06 eV, or 12% of r²SCAN+rVV10's value.", "zero_point_term_to_add_eV": {"r²SCAN+rVV10": -0.09}}, {"quantity": "saddle's energy from the gas", "definition": "The energy of the saddle less that of the reactants apart. It's negative where the saddle lies below the gas's level.", "eV": {"r²SCAN+rVV10": -0.45, "HSE06-D3(BJ)": -0.56, "rev-vdW-DF2": -0.27, "RPBE": 0.11}, "agreement": "The slab's 3 methods with dispersion agree on the sign, and span 0.29 eV, or 64% of r²SCAN+rVV10's value. RPBE, without dispersion, has the opposite sign to r²SCAN+rVV10.", "zero_point_term_to_add_eV": {"r²SCAN+rVV10": -0.02}}, {"quantity": "reverse barrier", "definition": "The energy of the saddle less that of the path's end.", "eV": {"r²SCAN+rVV10": 2.09, "HSE06-D3(BJ)": 2.03, "rev-vdW-DF2": 1.95, "RPBE": 1.96}, "agreement": "The slab's 3 methods with dispersion span 0.14 eV, or 7% of r²SCAN+rVV10's value.", "zero_point_term_to_add_eV": {"r²SCAN+rVV10": -0.08}}, {"quantity": "adsorption energy", "definition": "The energy of the path's start less that of the reactants apart. It's negative where the gas binds. In that state Si12–As145 formed already, though none of the step's bonds has parted. Only places near the reacting sites were searched.", "eV": {"r²SCAN+rVV10": -0.98, "HSE06-D3(BJ)": -1.14, "rev-vdW-DF2": -0.78, "RPBE": -0.39}, "agreement": "The slab's 3 methods with dispersion agree on the sign, and span 0.36 eV, or 37% of r²SCAN+rVV10's value. RPBE, without dispersion, has the same sign as r²SCAN+rVV10.", "zero_point_term_to_add_eV": {"r²SCAN+rVV10": 0.07}}, {"quantity": "reaction energy", "definition": "The energy of the path's end less that of the reactants apart. It's negative where the step releases energy. The product is the minimum in which this path ends, and may not be the lowest.", "eV": {"r²SCAN+rVV10": -2.55, "HSE06-D3(BJ)": -2.59, "rev-vdW-DF2": -2.22, "RPBE": -1.85}, "agreement": "The slab's 3 methods with dispersion agree on the sign, and span 0.37 eV, or 15% of r²SCAN+rVV10's value. RPBE, without dispersion, has the same sign as r²SCAN+rVV10.", "zero_point_term_to_add_eV": {"r²SCAN+rVV10": 0.07}}], "rate_constants": {"about": "log₁₀ of rates in s⁻¹ over one saddle at one site, by harmonic transition-state theory. Each takes its method's energies, and r²SCAN+rVV10's quantum vibrations of the atoms that the zero-point terms cover, with those under 50 cm⁻¹ raised to that. The spread is that of the methods with dispersion. It isn't the whole error, since tunnelling, other paths, anharmonic motion and the other atoms' entropy are left out. None is given where a barrier is too low for the theory, or from a molecule that the method binds by under 3kT. They haven't been checked against measurements, and aren't rates of growth or etching.", "tables": [{"of": "From the gas over the saddle. It's for a free site and an ideal gas at 1 Torr, and holds while adsorbed molecules mostly desorb again. None is given where they would mostly fill the site.", "rates": [{"celsius": 300, "log10_per_second": {"r²SCAN+rVV10": null, "HSE06-D3(BJ)": null, "rev-vdW-DF2": 4.3, "RPBE": 1.0}}, {"celsius": 400, "log10_per_second": {"r²SCAN+rVV10": null, "HSE06-D3(BJ)": null, "rev-vdW-DF2": 4.0, "RPBE": 1.2}}, {"celsius": 500, "log10_per_second": {"r²SCAN+rVV10": null, "HSE06-D3(BJ)": null, "rev-vdW-DF2": 3.8, "RPBE": 1.4}}]}, {"of": "From the path's start over the saddle. The molecule can desorb instead, so this doesn't rank gases by how readily they react.", "rates": [{"celsius": 300, "log10_per_second": {"r²SCAN+rVV10": 8.7, "HSE06-D3(BJ)": 8.2, "rev-vdW-DF2": 8.8, "RPBE": 8.9}, "spread_in_decades": 0.6}, {"celsius": 400, "log10_per_second": {"r²SCAN+rVV10": 9.3, "HSE06-D3(BJ)": 8.9, "rev-vdW-DF2": 9.4, "RPBE": 9.5}, "spread_in_decades": 0.5}, {"celsius": 500, "log10_per_second": {"r²SCAN+rVV10": 9.7, "HSE06-D3(BJ)": 9.4, "rev-vdW-DF2": 9.8, "RPBE": 9.9}, "spread_in_decades": 0.4}]}, {"of": "Backwards from the path's end over the saddle.", "rates": [{"celsius": 300, "log10_per_second": {"r²SCAN+rVV10": -4.8, "HSE06-D3(BJ)": -4.2, "rev-vdW-DF2": -3.5, "RPBE": -3.6}, "spread_in_decades": 1.3}, {"celsius": 400, "log10_per_second": {"r²SCAN+rVV10": -2.1, "HSE06-D3(BJ)": -1.6, "rev-vdW-DF2": -1.0, "RPBE": -1.1}, "spread_in_decades": 1.1}, {"celsius": 500, "log10_per_second": {"r²SCAN+rVV10": -0.1, "HSE06-D3(BJ)": 0.3, "rev-vdW-DF2": 0.8, "RPBE": 0.8}, "spread_in_decades": 0.9}]}]}, "states": {"about": "All of these are r²SCAN+rVV10's, unless a key names another method. An atom's number is its place in the cell, and a bonded neighbour is any atom within about 1.3 times the sum of the covalent radii, which at a saddle can be a mere contact. Energies count from the surface before the step, with any arriving gas far away. An imaginary wavenumber is from DFT's curvature along a direction that the optimiser's model gave, so its size is a lower limit. Stiff vibrations are the harmonic ones above 1300 cm⁻¹, of the atoms around the reacting bonds alone. Bader's charges are left out where their basins were doubtful, and on a slab with covalent bonds between like atoms, where their signs can mislead. Löwdin's are on another scale, and are too positive by the electrons that their orbitals miss, as their mean shows. A slab's gap and edges are those of the whole thin slab at its k-points, surface states and underside included, so they aren't the material's own. Those points omit Γ, so they can overstate even the slab's gap, and serve only to compare states. Where a molecule has no bound empty level, its LUMO is a state of its box. The dipole is the whole cell's, and is positive where its positive end is on top.", "in_order": [{"state": "the surface before the step", "is": "a minimum", "bonded_neighbours_Å": {"Si11": "Si12 2.34, Ge27 2.45, Ge23 2.45", "Si12": "Si11 2.34, Ge24 2.40, Ge28 2.40"}, "loewdin_charges_e": {"Si11": -0.07, "Si12": 0.25, "mean of all atoms": 0.03}, "gap_eV": {"r²SCAN+rVV10": 0.48, "HSE06-D3(BJ)": 0.82}, "band_edges_from_the_vacuum_eV": {"r²SCAN+rVV10": {"highest_filled": -5.23, "lowest_empty": -4.75}, "HSE06-D3(BJ)": {"highest_filled": -5.36, "lowest_empty": -4.54}}, "dipole_e_Å": -0.45}, {"state": "the arriving gas", "is": "a molecule of AsH₃", "lengths_Å": {"As145–H146": 1.52}, "stiff_vibrations_per_cm": [2189, 2204, 2204], "bonded_neighbours_Å": {"As145": "H148 1.52, H147 1.52, H146 1.52", "H146": "As145 1.52"}, "loewdin_charges_e": {"As145": 0.09, "H146": 0.03, "mean of all atoms": 0.04}, "homo_lumo_gap_eV": {"r²SCAN+rVV10": 6.79, "HSE06-D3(BJ)": 6.85}}, {"state": "the path's start", "is": "a minimum", "energy_eV": -0.98, "lengths_Å": {"As145–Si12": 2.42, "H146–Si11": 4.21, "As145–H146": 1.5}, "stiff_vibrations_per_cm": [2209, 2257, 2273], "bonded_neighbours_Å": {"Si11": "Si12 2.43, Ge23 2.48, Ge27 2.48", "Si12": "As145 2.42, Si11 2.43, Ge28 2.43, Ge24 2.43", "As145": "H146 1.50, H147 1.50, H148 1.50, Si12 2.42", "H146": "As145 1.50"}, "loewdin_charges_e": {"Si11": -0.13, "Si12": 0.14, "As145": 0.45, "H146": 0.07, "mean of all atoms": 0.03}, "gap_eV": {"r²SCAN+rVV10": 0.5, "HSE06-D3(BJ)": 0.84}, "dipole_e_Å": 0.1}, {"state": "the saddle", "is": "a saddle", "energy_eV": -0.45, "lengths_Å": {"As145–Si12": 2.4, "H146–Si11": 2.14, "As145–H146": 1.64}, "angles_deg": {"H146–As145–Si12": 86, "As145–H146–Si11": 114}, "imaginary_wavenumber_per_cm": 825, "stiff_vibrations_per_cm": [1470, 2121, 2248], "bonded_neighbours_Å": {"Si11": "Si12 2.43, Ge27 2.45, Ge23 2.45", "Si12": "As145 2.40, Ge28 2.42, Ge24 2.42, Si11 2.43", "As145": "H147 1.50, H148 1.52, H146 1.64, Si12 2.40", "H146": "As145 1.64"}, "loewdin_charges_e": {"Si11": -0.09, "Si12": 0.12, "As145": 0.31, "H146": 0.06, "mean of all atoms": 0.03}, "gap_eV": {"r²SCAN+rVV10": 0.5, "HSE06-D3(BJ)": 0.84}, "dipole_e_Å": 0.02}, {"state": "the path's end", "is": "a minimum", "energy_eV": -2.55, "lengths_Å": {"As145–Si12": 2.38, "H146–Si11": 1.49, "As145–H146": 3.78}, "stiff_vibrations_per_cm": [2139, 2154, 2162], "bonded_neighbours_Å": {"Si11": "H146 1.49, Si12 2.41, Ge27 2.42, Ge23 2.42", "Si12": "As145 2.38, Si11 2.41, Ge28 2.43, Ge24 2.43", "As145": "H147 1.52, H148 1.52, Si12 2.38", "H146": "Si11 1.49"}, "loewdin_charges_e": {"Si11": 0.22, "Si12": 0.15, "As145": 0.04, "H146": -0.04, "mean of all atoms": 0.03}, "gap_eV": {"r²SCAN+rVV10": 0.51, "HSE06-D3(BJ)": 0.85}, "dipole_e_Å": -0.35}]}, "structures": {"about": "Positions in Å of the reacting groups and the atoms that hold them, with the vacuum along +z. The slab is periodic in its plane, so two bonded atoms may be printed a cell apart. The minima and saddles are r²SCAN+rVV10's.", "the path's start": "Si11 8.71 8.00 15.69; Si12 11.06 8.00 15.06; Ge23 8.15 6.13 14.16; Ge24 11.85 5.92 14.08; Ge27 8.15 9.87 14.16; Ge28 11.85 10.09 14.08; As145 12.17 8.00 17.20; H146 11.95 6.81 18.08; H147 11.89 9.12 18.15; H148 13.68 8.04 17.14", "the saddle": "Si11 8.79 8.00 15.53; Si12 11.18 8.00 15.08; Ge23 8.14 6.09 14.13; Ge24 11.87 5.90 14.09; Ge27 8.12 9.91 14.14; Ge28 11.87 10.10 14.11; As145 11.31 7.88 17.47; H146 9.69 7.66 17.44; H147 11.44 9.27 18.03; H148 12.37 7.13 18.26", "the path's end": "Si11 8.87 8.00 15.30; Si12 11.28 8.00 15.29; Ge23 8.13 6.04 14.09; Ge24 11.85 5.96 14.11; Ge27 8.14 9.96 14.09; Ge28 11.86 10.04 14.11; As145 12.01 7.87 17.56; H146 8.33 8.00 16.69; H147 11.84 9.37 17.75; H148 13.47 8.05 17.14"}, "run_times": ["relaxations with the learned potential PET-MAD and D3(BJ) (144 atoms): 96 s on 8 vCPUs (AMD EPYC).", "r²SCAN+rVV10 relaxation in our DFT code, with the learned potential PET-MAD choosing the steps, 5 runs (144 to 148 atoms): 153 to 403 s each on 16 vCPUs (AMD EPYC, Intel Xeon).", "r²SCAN+rVV10 single point in our DFT code, with a search for lower electronic states, 8 runs (144 to 148 atoms): 317 to 999 s each on 16 vCPUs (AMD EPYC, Intel Xeon).", "search for the step's paths with the learned potential PET-MAD and D3(BJ), 2 runs (148 to 162 atoms): 3,101 to 3,209 s each on 16 vCPUs (AMD EPYC).", "r²SCAN+rVV10 relaxation of a molecule in our DFT code, with the learned potential PET-MAD choosing the steps (4 atoms): 14 s on 8 vCPUs (AMD EPYC).", "r²SCAN+rVV10 single point of a molecule in our DFT code, with a search for lower electronic states (4 atoms): 15 s on 8 vCPUs (AMD EPYC).", "r²SCAN+rVV10 search for saddles and their ends in our DFT code, with the learned potential PET-MAD choosing the steps (148 atoms): 2,174 s on 16 vCPUs (AMD EPYC).", "rev-vdW-DF2 single point of a molecule in our DFT code, with a search for lower electronic states (4 atoms): 11 s on 8 vCPUs (AMD EPYC).", "RPBE single point of a molecule in our DFT code, with a search for lower electronic states (4 atoms): 7 s on 8 vCPUs (AMD EPYC).", "HSE06-D3(BJ) single point of a molecule in our DFT code, with a search for lower electronic states (4 atoms): 12 s on 8 vCPUs (AMD EPYC).", "rev-vdW-DF2 single point in our DFT code, with a search for lower electronic states (144 atoms): 241 s on 16 vCPUs (AMD EPYC).", "RPBE single point in our DFT code, with a search for lower electronic states (144 atoms): 231 s on 16 vCPUs (AMD EPYC).", "HSE06-D3(BJ) single point in our DFT code, with a search for lower electronic states (144 atoms): 31 s on one H200.", "rev-vdW-DF2 single points on 3 structures in our DFT code, with a search for lower electronic states (148 atoms): 544 s on 16 vCPUs (AMD EPYC).", "RPBE single points on 3 structures in our DFT code, with a search for lower electronic states (148 atoms): 589 s on 16 vCPUs (AMD EPYC).", "HSE06-D3(BJ) single points on 3 structures in our DFT code, with a search for lower electronic states (148 atoms): 100 s on one H200.", "r²SCAN+rVV10 force constants by finite differences in our DFT code, 4 runs (144 to 148 atoms): 947 to 1,656 s each on 16 vCPUs (AMD EPYC).", "r²SCAN+rVV10 force constants by finite differences in our DFT code (4 atoms): 38 s on 8 vCPUs (AMD EPYC)."]}